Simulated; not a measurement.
{"formula": "In0.492Al0.508P", "space_group": "F-43m", "property": "random alloy", "of": {"alloy": "In1-xAlxP", "x": 0.508}, "method": {"name": "r²SCAN+rVV10 on a special quasirandom cell of 130 atoms, at 0 K and without the entropy of mixing; the gap is HSE06's without spin–orbit coupling, self-consistent on one k-point, plus what a dense mesh adds in the end members, and with degenerate band edges averaged", "program": "The DFT code, and icet 4.0 for the arrangement", "known_error": "In our tests on 14 alloys of tetrahedral semiconductors, the gap (with spin–orbit coupling, where that was calculated) was on average 0.2 eV narrower than the measured one (mostly at low temperature); outside the nitrides the bowing was on average 0.1 eV off, and usually too small; and six alloys' interaction parameters lay on average 0.03 eV from those fitted to phase diagrams, usually above."}, "notes": ["The gap with spin–orbit coupling is HSE06's, less the 0.02 eV that the coupling takes from the end members' gaps in r²SCAN+rVV10, in proportion.", "The distances are means over each shared site's 4 nearest atoms.", "Our list of phases has no other structure of this formula, so none was compared."], "structure": {"cell": {"a": 5.666}, "sites": [[{"In": 0.492, "Al": 0.508}, "4a", 0, 0, 0], ["P", "4c", 0.25, 0.25, 0.25]], "relaxed_in": "r²SCAN+rVV10", "starting_structure": "one between the relaxed InP and AlP, both begun in the structure of InP, which is a measured one from the Crystallography Open Database"}, "values": {"band_gap_eV": 2.3, "band_gap_with_spin_orbit_eV": 2.28, "gap_type": "indirect", "valence_top_at": "Γ", "conduction_bottom_at": "X", "least_direct_gap_eV": 2.64, "bowing_at_this_x_eV": 0.12, "end_members_gaps_in_this_structure_eV": {"InP": 1.42, "AlP": 2.28}, "mixing_energy_meV_per_atom": 10.4, "interaction_parameter_eV_per_shared_site": 0.084, "formation_energy_eV_per_atom": -0.533, "density_g_per_cm3": 3.7, "volume_Å3_per_atom": 22.74, "volume_above_vegards_law_percent": -0.5, "mean_nearest_neighbour_distances_Å": {"In–P": 2.53, "Al–P": 2.38}}, "ground_state": {"method": "r²SCAN+rVV10", "program": "dft", "energy_above_hull_meV_per_atom": 12}, "notes_on_the_results": {"notes": ["The bowing is of the gap from Γ to X, which is 2.38 eV in InP and 2.28 in AlP.", "The structure is the supercell's average, in InP's symmetry, and the atoms lie up to 0.26 Å from its sites. A learned potential took the relaxation's first steps, and DFT finished it.", "The formation energy is relative to fcc In, fcc Al and black P (measured enthalpies start from red P or else from white P, which lies higher)."]}, "run_times": {"this_property": ["r²SCAN+rVV10 single point, 6 runs (2 atoms): from 2 s (9×9×9 k-mesh) to 16 s (520 k-points) on 4 vCPUs, summing to 38 s.", "r²SCAN+rVV10 relaxation, 2 runs (2 atoms, 6×6×6 k-mesh, 4 steps): 4 to 5 s each on 4 vCPUs.", "r²SCAN+rVV10 relaxation (130 atoms, 2×2×2 k-mesh, 4 steps): 9.4 min on 16 vCPUs (AMD EPYC).", "r²SCAN+rVV10 single point with band energies, 8 runs (2 atoms): from 2 s (6×6×6 k-mesh, bands at 45 k-points) to 10 s (65 k-points, bands at 5 k-points) on 4 vCPUs, summing to 31 s.", "r²SCAN+rVV10 single point with band energies (130 atoms, 1 k-point, bands at 8 k-points): 6.6 min on 16 vCPUs (AMD EPYC).", "The learned potential PET-MAD, first guess at the structure, which DFT may not use (2 atoms): 13 s on 4 vCPUs (AMD EPYC).", "The learned potential PET-MAD, relaxations of the shaken end members, with the choice of their supercell (130 atoms): 2.2 min on 4 vCPUs (AMD EPYC).", "HSE06 single point with band energies, 4 runs (2 atoms, bands at 5 k-points): from 6 s (6×6×6 k-mesh) to 23 s (65 k-points) on 16 vCPUs, summing to 62 s.", "icet and the learned potential PET-MAD, search for a special quasirandom structure, and its relaxation to start DFT from (130 atoms): 72 s on 4 vCPUs (AMD EPYC).", "r²SCAN+rVV10+SOC single point with band energies, 2 runs (2 atoms, 65 k-points, bands at 5 k-points): 14 to 19 s each on 4 vCPUs (Intel Xeon).", "HSE06 single point with unfolded bands (130 atoms, 1 k-point, bands at 3 k-points): 21 min on 32 vCPUs (Intel Xeon).", "Together these used 16 vCPU-hours.", "Its runs, timed or not, include those on its pure end members."]}}